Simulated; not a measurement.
{"formula": "Sr2TiO4", "space_group": "I4/mmm", "property": "point defect", "of": {"defect": "Nb on Ti's site"}, "method": {"name": "r²SCAN supercell at one k-point, searched from several starting structures in PBEsol, relaxed in VASP, given its energies by single points in our DFT code, corrected for its size, and set against HSE06's band edges", "program": "VASP 6.6.1 for the supercells' structures, with our DFT code for their energies, our DFT code for the band edges and the permittivity, and pydefect 0.10.1 for the correction", "known_error": "Twenty donors' levels were 0.15 eV from measured ones on average, but the seven deeper than 0.1 eV were 0.4 off and the worst 1.4; formation energies were 0.5 eV off for Schottky and Frenkel pairs, nearly all in halides, and a like calculation of neutral oxygen vacancies was 0.8 eV off. All those tests but the oxygen vacancies' had VASP's energies for the supercells, and not our DFT code's. The cells weren't relaxed again in our DFT code, which would usually change the energies only slightly."}, "notes": ["Charges from +1 to −1 were calculated, in a supercell of 63 atoms whose images lie 10.4 Å apart. There, at one mean-value k-point, away from Γ, VASP relaxed eight defect structures with PBEsol, and then, with r²SCAN, the best at each charge that the defect held. A relaxation stops, often at its first step in the second functional, once it is predicted to gain under 4 meV more in the first or 8 meV in the second, and that gain is counted. One that runs out of steps may have up to 50 meV left. The size correction (after Kumagai and Oba) uses a static permittivity of 19 to 80 by axis.", "O₂ is taken as no richer than at 1000 K and 1 bar, and all else is at 0 K.", "Only the nearest neighbours are listed, so longer bonds may be left out. In such a compound of Ti, HSE06's gap may be too wide as well as too narrow, and the levels' depths err with it. The edges' error also passes into the formation energies of charged states, and of those with a shallow or localised carrier.", "The remaining notes are on the crystal's structure and ground state.", "The gap in r²SCAN is typically 20 to 30% too narrow, by our tests."], "caution": "Some of these results are doubtful; see the notes after them.", "structure": {"cell": {"a": 3.889, "c": 12.584}, "sites": [["Sr", "4e", 0, 0, 0.3547], ["Ti", "2a", 0, 0, 0], ["O", "4c", 0, 0.5, 0], ["O", "4e", 0, 0, 0.1579]], "relaxed_in": "r²SCAN", "starting_structure": "a measured one from the Crystallography Open Database"}, "values": {"host_band_gap_eV": 3.52, "stable_charges": [1, 0], "further_charges_may_be_stable": true, "transition_levels": [{"charges": "+1/0", "above_valence_band_eV": 3.52, "below_conduction_band_eV": 0.0, "kind": "shallow donor"}], "formation_energy_with_fermi_level_at_valence_band_top_eV": {"+1": -3.62, "0": -0.11}, "formation_energy_with_fermi_level_in_mid_gap_eV": -1.86, "growth_for_these_energies": {"favours_the_defect": "most", "chemical_potentials_from_elements_at_0_K_eV": {"Nb": 0.0, "Ti": -1.91}, "in_equilibrium_with": ["elemental Nb", "solid Sr₆Nb₂O₁₁ from Alexandria", "solid Sr₂TiNbO₆ from Alexandria"]}}, "ground_state": {"method": "r²SCAN", "program": "our DFT code", "energy_above_hull_meV_per_atom": 0, "magnetic_order": "none"}, "notes_on_the_results": {"notes": ["Its formation energy is below zero at every Fermi level, so either the crystal takes up this defect in bulk, or a competing phase that would limit it isn't listed.", "Aligned by the mean electrostatic potential, HSE06's valence-band top lies 0.70 eV below r²SCAN's, and its conduction-band bottom 0.41 eV above r²SCAN's, whose gap is 2.41 eV with the supercell's settings. Unless it is said below, a deep level stays put while those edges move, so its depth changes by that edge's shift.", "The formation energies and levels are from single points in our DFT code with r²SCAN, at the same k-point, on the structures that VASP relaxed: the perfect cell's and the defect's at charges of +1, 0 and −1. The elements' energies are our DFT code's too, as the chemical potentials are. The structures, the spins, the orbitals that decide which states count and the band masses are VASP's. So are r²SCAN's own gap and band edges above.", "The level (+1/0) is shallow: no deeper state of its electron was found by a search that began in PBEsol, and a hydrogen-like model with a calculated band mass of 0.66 free-electron masses binds it by under 0.01 eV.", "At a charge of +1, it has 6 O at 1.97 to 2.01 Å, where Ti had 6 O at 1.94 to 1.99 Å.", "Where Nb has a partly filled d or f shell, its levels are less sure, since r²SCAN misplaces such a shell. At a charge of −1 the extra electrons spread widely from each of the search's usual starting structures that settled in PBEsol, whose conduction band lies too low. So four distorted starting structures were relaxed again at a k-point where that band lies 0.34 eV higher. None gave a settled structure with those electrons localised in the gap. A DX centre isn't ruled out.", "With the Fermi level at the valence-band top, the formation energy is 4.40 eV at a charge of −1. By these runs that charge is never stable, and in a larger cell the defect may not keep it.", "The remaining notes are on the crystal's structure and ground state.", "Learned potentials relaxed some other structures of this formula and put them higher, and DFT didn't calculate them, so one may still be lower."]}, "run_times": {"this_property": ["Our DFT code, r²SCAN single point, 5 runs: from 4 s (7 atoms, 100 k-points) to 1.9 min (63 atoms, 1 k-point, spin-polarised) on 4 vCPUs (Intel Xeon), summing to 4.4 min.", "Our DFT code, HSE06 single point with band energies (7 atoms, 147 k-points, bands at 4 k-points): 29 s on 16 vCPUs (AMD EPYC).", "Our DFT code, r²SCAN single point with band energies (7 atoms, 243 k-points, bands at 4 k-points): 5 s on 4 vCPUs (AMD EPYC).", "Our DFT code, r²SCAN DFPT Γ-point phonons, permittivity and Born charges with their ground state (7 atoms, 147 k-points, further k-points of its own for the field's response): 22 s on 4 vCPUs (Intel Xeon 6975P-C).", "pydefect, finite-size charge corrections, 10 runs: 2 to 3 s each on 4 vCPUs (AMD EPYC), summing to 21 s.", "Its runs, timed or not, include those on the perfect crystal, and any on an element, but not those behind its hull of competing phases."]}}